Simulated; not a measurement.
{"fragment": "Mo((CH3)3CN)(N(CH3)2)2", "formula": "MoC8H21N3", "face": "tetragonal MoSi₂(110)", "about": "Part of a network of reactions for the thermal atomic layer deposition of MoSi2 on itself. The slab was cut from the crystal at rev-vdW-DF2's lattice (a = 3.215, c = 7.867 Å), and is 6.8 Å thick, with its lowest 50% of atoms held and Mo and Si outermost. In rev-vdW-DF2 its surface energy is 8% above that of the lowest face that was tried, (112), at chemical potentials midway between those of the film's equilibria with its two neighbouring solids. In rev-vdW-DF2's tests of this slab with Cl, CO and an adatom, a finer k-mesh than the energies' moved an energy of adsorption by up to 0.005 eV (0.2%), a wider cell (where the site was the same) by 0.007 eV (0.3%), and more held layers by 0.04 eV (2.1%), where the percentages are of those energies' mean size. The film is taken to be this form of the crystal, though it may grow in another, or be amorphous.", "method": "Plane-wave PAW DFT. rev-vdW-DF2 made the structures and vibrations, from starts that learned potentials proposed, and r²SCAN+rVV10, optB88-vdW and RPBE are single points on those structures. optB88-vdW is close kin to rev-vdW-DF2, so their agreement shows little, and RPBE has no dispersion, so it binds large fragments too weakly. A star marks what is adsorbed. Each fragment is alone in its cell on a clean face, where a film that grows is crowded and rough. Energies are electronic, with no zero-point energy unless they say so. The slab is Mo36Si72, with its lowest 54 atoms held, in a cell of 1.61 nm² by 25 Å, with a dipole correction. Its k-mesh is 2×2 shifted for structures and 3×3 shifted for energies, which are extrapolated from a Gaussian smearing of 0.2 eV. Each energy had a search for lower electronic states. rev-vdW-DF2's also tested for a magnet, and the other methods have spin only where it found one. Free molecules and solids were relaxed in rev-vdW-DF2 too, in cells and meshes of their own, and each method has one cutoff for them and the slab. Atoms count as bonded within 1.22 times the sum of their covalent radii plus 0.1 Å, and hollows of different stacking aren't told apart. Wavenumbers are with the slab held still, so by the reduced mass the stretch of a bond to one of its atoms is too low, by up to about half where that atom is much the lighter.", "search": "The learned potential PET-MAD relaxed 112 starts, which were made by docking it at random sites. It then tried 96 changes to the lowest. Another learned potential relaxed 144 more starts. DFT relaxed 3 of the proposed structures.", "known_errors": ["Against 9 binding energies of H, O and small molecules on Ru, Rh and Ir, derived from measurements, the mean absolute error was 0.33 eV (29% of the mean size) in rev-vdW-DF2, 0.49 (43%) in r²SCAN+rVV10, 0.33 (29%) in optB88-vdW and 0.29 (25%) in RPBE. In rev-vdW-DF2, all of them were too strong. RPBE's error is mostly that of NH₃ and two alkanes, which it binds too weakly or not at all. In rev-vdW-DF2, 7 differences between them of over 0.2 eV (0.61 on average) were 25% off, and 100% had the right sign. So rev-vdW-DF2 missed our pass mark (0.2 eV and 25%, with differences under 50% off and 85% right in sign). Trends between faces are barely tested. No measured case had a halogen, a precursor or a large ligand, or was on Mo or a compound.", "In all 26 whole reactions that were checked against tabulated enthalpies (of metal halides, carbonyls and RuO₄), all four methods put the way from the gaseous precursor to the film too far uphill, by a mean 1.6 to 1.9 eV a molecule (47% to 57% of the mean size). Their spread doesn't show this error, and how it's shared among the steps is unknown.", "A random 75 early fragments were searched again, about three times as hard and from another seed. In rev-vdW-DF2 that found a state over 0.1 eV lower (3% of a mean formation energy) in 6 of them, by at most 0.8 eV. The larger ones among them had had about 50 to 65 starts on PET-MAD, where later ones have 112."], "formation_energy_eV": {"reaction": "Mo(solid) + 8 CH4(g) + 3 NH3(g) → Mo((CH3)3CN)(N(CH3)2)2* + 10 H2(g)", "rev-vdW-DF2": 4.24, "r²SCAN+rVV10": 5.07, "optB88-vdW": 3.94, "RPBE": 8.42, "range": "4.48 eV, 83% of their mean size (1.13 eV without RPBE)", "signs": "agree"}, "in_rev-vdW-DF2": {"bonded": "Mo to 2 Mo and 2 Si; H to 1 Mo; N to 1 Mo (×2)", "bonds_to_the_slab_Å": {"Mo1–Si(s)": [2.39, 2.74], "Mo1–Mo(s)": [3.03, 3.08], "H3–Mo(s)": [2.11], "N20–Mo(s)": [2.27], "N29–Mo(s)": [2.26]}, "own_bonds_Å": {"C2–C6": 1.53, "C6–C7": 1.54, "C6–C11": 1.54, "Mo1–N15": 1.76, "C6–N15": 1.44, "Mo1–N20": 2.15, "C16–N20": 1.48, "N20–C21": 1.47, "Mo1–N29": 2.14, "C25–N29": 1.48, "N29–C30": 1.47}, "bader_charge_e": -0.32, "bader_charges_e": {"Mo1": 1.24, "C2": -0.01, "C6": 0.38, "C7": 0.03, "C11": 0.02, "N15": -1.0, "C16": 0.31, "N20": -1.08, "C21": 0.28, "C25": 0.31, "N29": -1.08, "C30": 0.28}, "work_function_eV": {"clean": 4.45, "with_it": 3.54}, "d_band_centre_of_the_bonded_atoms_when_clean_eV": -0.11, "largest_move_of_a_slab_atom_Å": 0.18, "wavenumbers_cm-1": "43 75 80 85 98 104 128 150 162 178 186 193 212 216 236 242 252 269 279 289 295 299 305 327 336 347 359 411 453 464 497 503 535 539 568 790 882 899 904 905 949 987 1005 1006 1018 1059 1063 1100 1102 1104 1116 1119 1168 1186 1189 1190 1202 1269 1338 1361 1375 1376 1400 1401 1403 1410 1417 1418 1421 1425 1428 1434 1435 1437 1440 1445 1449 1466 2653 2858 2863 2884 2886 2911 2913 2937 2938 2940 2945 2948 2959 2966 3006 3011 3016 3027 3033 3042 3049", "poses_and_their_eV_above_it_on_the_structures_mesh": [["Mo to 2 Mo and 2 Si; H to 1 Mo; N to 1 Mo (×2)", 0.0], ["Mo to 2 Mo and 2 Si; H to 1 Mo; N to 1 Mo (×2)", 0.03], ["Mo to 3 Mo and 1 Si; N to 1 Mo (×3)", 0.21]], "structure_Å": "Mo1 0.00 0.00 2.10; C2 3.49 -1.61 2.78; H3 3.20 -2.28 1.93; H4 4.35 -2.12 3.25; H5 3.81 -0.61 2.45; C6 2.29 -1.53 3.73; C7 2.69 -0.74 4.99; H8 3.48 -1.29 5.54; H9 3.08 0.25 4.73; H10 1.83 -0.62 5.66; C11 1.85 -2.95 4.11; H12 1.58 -3.53 3.22; H13 1.00 -2.93 4.80; H14 2.69 -3.47 4.61; N15 1.21 -0.81 3.09; C16 1.79 2.34 3.09; H17 1.65 2.07 4.15; H18 2.04 3.41 3.03; H19 2.64 1.77 2.68; N20 0.57 2.07 2.31; C21 -0.53 2.79 2.97; H22 -0.40 3.88 2.88; H23 -1.50 2.55 2.50; H24 -0.58 2.53 4.04; C25 -1.41 -2.61 3.10; H26 -0.57 -3.19 2.71; H27 -1.22 -2.35 4.15; H28 -2.32 -3.24 3.05; N29 -1.62 -1.39 2.29; C30 -2.73 -0.65 2.91; H31 -2.54 -0.52 4.00; H32 -3.69 -1.19 2.79; H33 -2.86 0.34 2.45; Si(s) 0.97 -0.53 -0.02; Si(s) -1.45 0.89 -0.05; Mo(s) -1.43 -1.72 0.06; Mo(s) 0.83 2.15 0.06; Mo(s) 3.17 -1.78 -0.13"}, "run_times": ["a search for a fragment's poses with the learned potential PET-MAD (141 atoms): 958 s on 16 vCPUs (Intel Xeon).", "relaxations with a learned potential, and not DFT (141 atoms): 33 s on one shared H100.", "rev-vdW-DF2 relaxation of a slab, 4 runs (108 to 141 atoms): 53 to 303 s each on 16 vCPUs (AMD EPYC, Intel Xeon).", "rev-vdW-DF2 single point on a slab, with a search for lower electronic states, 3 runs (108 to 141 atoms): 39 to 999 s each on 16 vCPUs (AMD EPYC, Intel Xeon).", "r²SCAN+rVV10 single point on a slab, with a search for lower electronic states, 2 runs (108 to 141 atoms): 594 to 611 s each on 16 vCPUs (Intel Xeon).", "optB88-vdW single point on a slab, with a search for lower electronic states, 2 runs (108 to 141 atoms): 76 to 409 s each on 16 vCPUs (AMD EPYC, Intel Xeon).", "RPBE single point on a slab, with a search for lower electronic states, 2 runs (108 to 141 atoms): 95 to 101 s each on 16 vCPUs (Intel Xeon).", "rev-vdW-DF2 force constants of an adsorbate by finite differences in the DFT code, 6 runs (141 atoms): 1,107 to 3,378 s each on 16 vCPUs (AMD EPYC, Intel Xeon)."]}